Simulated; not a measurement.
{"formula": "MgHf5Ru6", "space_group": "Immm", "property": "Mössbauer parameters", "of": {"nucleus": "99Ru"}, "method": {"name": "r²SCAN", "program": "dft", "known_error": "In our tests its isomer shifts missed 11 measured ones by 0.06 mm/s on average, of a range of 1.9."}, "notes": ["The parameters are for atoms at rest. Velocities are for the γ ray of 89.4 keV. The coupling is eQVzz, for the excited level's tabulated quadrupole moment Q of +231 mb (Stone, IAEA, INDC(NDS)-0833, 2021). A site's number counts its element's sites in the structure's order.", "The isomer shift is against Ru metal, from the density at the nucleus by a straight line that is fitted to the measured shifts of 11 sites. Four of those are complex ions, which we calculated in salts of our own choice. We haven't compared this nucleus's calculated couplings with measured ones.", "Spin–orbit coupling is left out, which can move the gradients at and beside Hf. In our tests it moved some heavy elements' by next to nothing, and Bi's in Bi₂Se₃ by over half."], "structure": {"cell": {"a": 4.536, "b": 6.425, "c": 13.574}, "sites": [["Mg", "2a", 0, 0, 0], ["Hf", "2d", 0.5, 0, 0.5], ["Hf", "4i", 0, 0, 0.3321], ["Hf", "4j", 0.5, 0, 0.1601], ["Ru", "4h", 0, 0.2435, 0.5], ["Ru", "8l", 0, 0.2527, 0.1685]], "relaxed_in": "r²SCAN", "starting_structure": "a guess, made by putting other elements into another crystal's structure, and relaxing or resizing it with learned potentials"}, "values": {"sites": {"Ru1": {"isomer_shift_mm_per_s": -0.17, "quadrupole_coupling_mm_per_s": 0.26, "Vzz_1e21_V_per_m2": 3.33, "asymmetry": 0.44, "Vzz_axis": "along c"}, "Ru2": {"isomer_shift_mm_per_s": -0.13, "quadrupole_coupling_mm_per_s": -0.16, "Vzz_1e21_V_per_m2": -2.09, "asymmetry": 0.76, "Vzz_axis": "along its bonds to Hf and Mg"}}, "mean_isomer_shift_mm_per_s": -0.14}, "ground_state": {"method": "r²SCAN", "program": "dft", "energy_above_hull_meV_per_atom": 0, "magnetic_order": "none"}, "notes_on_the_results": {"notes": ["By Löwdin's projections, Ru1's d orbitals hold 7.56 electrons, and dxy + dx²−y² − (dxz + dyz)/2 − dz² is +0.09, with z along the axis of Vzz; Ru2's d orbitals hold 7.49 electrons, and dxy + dx²−y² − (dxz + dyz)/2 − dz² is −0.07, with z along the axis of Vzz. These counts move charge from anions to cations, so they compare only between sites with like neighbours, and to about 0.03 electron. A positive imbalance makes Vzz more positive, but uneven p orbitals, which aren't counted, often outweigh it."]}, "run_times": {"this_property": ["r²SCAN single point with electric field gradients, 2 runs (12 atoms): 20 s (480 k-points) and 21 s (960 k-points) on 16 vCPUs (AMD EPYC).", "r²SCAN single point (12 atoms, 480 k-points): 22 s on 16 vCPUs (AMD EPYC).", "Together these used 17 vCPU-minutes."]}}